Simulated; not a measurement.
{"subject": "Segregation of Cl in place of Si to the metastable form of the coincidence interface of tetragonal MoSi2(110) with O-terminated α-quartz SiO2(0001)", "series": ["Guests in place of Si at the metastable form of the coincidence interface of tetragonal MoSi2(110) with O-terminated α-quartz SiO2(0001), in which the guest changes", "Cl in place of Si at the interfaces of MoSi2 (C11b), in which the other material or the faces that meet changes"], "method": "Plane-wave PAW r²SCAN, at a cutoff of 540 eV, with no spin–orbit coupling, zero-point energy or entropy. The periodic cell has 260 sites and one guest for every 1.59 nm² of the interface, 13.6 Å from its images. Its size is fixed, and its second interface, whose atoms are held, is 11.6 Å away across the MoSi2. The learned potential PET-MAD proposed forms at the interface from 94 starts. r²SCAN relaxed 10 of those forms, mostly the likeliest to be lowest. The perfect crystal, in a cell of 81 sites, was searched likewise. Throughout, the perfect crystal included, the guest replaces one Si atom. It may prefer another sort of site, which isn't compared here. A guest beside a vacancy wasn't tried, and a large one may lie lower there. Nor was it tried on the sites of the SiO2 or inside that, where it may lie lower. Relaxations ran to 0.015 eV/Å, looser than the program's default, on 2 k-points with a Gaussian smearing of 0.25 eV. Each energy is a single point on 16 k-points, at a smearing of 0.15 eV, with a search for lower electronic states, extrapolated to no smearing. In those the program solves a few k-points and interpolates to the rest, which isn't its default, and the search's trials take a coarser mesh. The other cells' meshes are about as dense. The other methods are such single points on r²SCAN's lowest structures, scaled to their own volume of MoSi2: PBEsol (510 eV, lengths × 0.9978) and RPBE (510 eV, lengths × 1.0101). Neighbours are an element's atoms up to 1.25 times as far as its nearest. A segregation energy is a form's energy less that of the guest's lowest form in the perfect crystal, so a negative one means that the interface binds it. The perfect crystal's lowest form was also relaxed in r²SCAN in a cell of 432 sites. That changes its lowest energy by +0.02 eV in r²SCAN, +0.01 eV in PBEsol and +0.02 eV in RPBE, and the segregation energies count from there. Whether the guest would dissolve or precipitate isn't tested.", "known_errors": "In our tests on 6 cases at interfaces, twice the area moved the lowest segregation energy by 0.04 eV on average (8% of the mean size, and at most 0.11 eV), and the change in the work of separation by 0.07 eV on average (8% of the mean size, and at most 0.18 eV). Harder searches on other potentials found a form over 0.05 eV lower, in the bulk or at the interface, in none of 20 random cases, and on the faces in 4 of 20. None of those tests had a compound wire or SiO2. In MoSi2 and WSi2 a defect's energy can converge slowly with the cell's size. So a weak binding's sign may differ at a lower coverage. ", "lab_check": "Too few measurements could be compared to pass or fail our segregation energies at interfaces. Against the only one, a loosely measured enthalpy at Al's interface with Al₂O₃, r²SCAN bound the guest too weakly, by 57% of the measured size.", "clean_interface": {"method": "r²SCAN", "surface_cells_of_wire_and_partner": [9, 7], "angle_between_their_shortest_lattice_vectors_deg": 19.0, "wire_strain_percent": 0, "partner_principal_strains_percent": [4.4, 4.0], "wire_thickness_A": 11.6, "partner_thickness_A": 11.4, "wire_atoms_in_a_full_layer": 27, "wire_atoms_added_at_the_interface": 6, "wires_outer_layers": [{"atoms": 6, "spacing_from_the_partners_first_layer_A": 0.78}, {"atoms": 27, "spacing_from_the_partners_first_layer_A": 2.94}], "pairs_across_the_interface": {"Mo-O": {"shortest_A": 1.95, "within_2.64_A": {"pairs_per_nm2": 1.3, "mean_A": 2.05}}, "Mo-Si": {"shortest_A": 3.42}, "Si-O": {"shortest_A": 1.62, "within_2.12_A": {"pairs_per_nm2": 7.5, "mean_A": 1.64}}, "Si-Si": {"shortest_A": 2.99}}, "work_of_separation_J_m2": 5.2, "parted_face": "The faces keep the interface's own arrangement or number of atoms, so they aren't both perfect.", "work_of_adhesion_against_a_perfect_face_J_m2": 4.78, "work_of_parting_one_layer_within_the_wire_J_m2": 3.61, "bonds_that_the_partners_bare_face_formed_A": {"O-O": [1.46, 1.46, 1.59, 1.61, 1.62]}, "partner": "Every layer of it has distorted, by 0.37 to 0.95 Å.", "found_by": "learned potentials' searches over translations and the number of the wire's formula units, with the lowest forms relaxed in r²SCAN. The orientation and termination were chosen, and the interface was kept sharp.", "antisites": "The clean interface already has Mo near a site of the crystal's Si (1.1 Å from the plane). Sites here are named by their atoms in the clean cell. So a guest or vacancy in such an atom's place is really on the other sublattice, and its binding includes that antisite's removal, while the other element in its place restores the crystal's order."}, "doubts": ["Some of these results are doubtful; see the notes after them."], "in_the_perfect_crystal": [{"form": "in place of Si", "r²SCAN": {"site_without_the_guest": {"neighbours": "9 Si at a mean 2.88 Å and 5 Mo at a mean 2.60 Å", "Voronoi_volume_A3": 13.4}, "guest_to_neighbours_A": {"Mo": [2.45, 2.73, 2.73, 2.73, 2.73], "Si": [2.66, 2.66, 2.66, 2.66, 2.79, 3.2, 3.2, 3.2, 3.21]}, "guest_Voronoi_volume_A3": 14.3, "largest_move_of_the_host_A": 0.12, "guest_Bader_charge_e": -0.69}}], "at_the_interface": [{"form": "off its site, 0.4 Å from the plane, towards the SiO2, with one Si site left empty 2.6 Å away", "such_places_per_nm2": 0.63, "r²SCAN": {"site_without_the_guest": {"neighbours": "6 Si at a mean 2.72 Å, 4 Mo at a mean 2.60 Å and 3 O at a mean 3.55 Å", "Voronoi_volume_A3": 15.9}, "guest_off_that_site_A": 2.6, "guest_to_neighbours_A": {"Si": [2.29], "Mo": [2.49], "O": [2.8, 2.88, 2.91, 3.06, 3.2, 3.32, 3.4]}, "guest_Voronoi_volume_A3": 20.9, "largest_move_of_the_host_A": 0.49, "guest_Bader_charge_e": -0.73, "segregation_energy_eV": -4.51}}, {"form": "off its site, 0.2 Å from the plane, towards the SiO2, with one Si site left empty 2.1 Å away", "such_places_per_nm2": 0.63, "r²SCAN": {"site_without_the_guest": {"neighbours": "6 Si at a mean 2.79 Å and 4 Mo at a mean 2.62 Å", "Voronoi_volume_A3": 17.2}, "guest_off_that_site_A": 2.1, "guest_to_neighbours_A": {"Si": [2.28], "Mo": [2.53], "O": [2.8, 2.91, 2.92, 3.11, 3.24, 3.42, 3.5]}, "guest_Voronoi_volume_A3": 20.8, "largest_move_of_the_host_A": 0.35, "guest_Bader_charge_e": -0.74, "segregation_energy_eV": -4.49}}, {"form": "off its site, on the plane, with one Si site left empty 1.9 Å away", "such_places_per_nm2": 0.63, "r²SCAN": {"site_without_the_guest": {"neighbours": "5 Si at a mean 2.65 Å, 4 Mo at a mean 2.60 Å and 2 O at a mean 3.52 Å", "Voronoi_volume_A3": 16.3}, "guest_off_that_site_A": 1.91, "guest_to_neighbours_A": {"Si": [2.39, 2.65], "Mo": [2.7, 3.03], "O": [2.85, 2.98, 3.1, 3.56]}, "guest_Voronoi_volume_A3": 22.3, "largest_move_of_the_host_A": 0.51, "guest_Bader_charge_e": -0.7, "segregation_energy_eV": -4.2}}, {"form": "off its site, on the plane, with one Si site left empty 2.1 Å away", "such_places_per_nm2": 0.63, "r²SCAN": {"site_without_the_guest": {"neighbours": "4 Si at a mean 2.61 Å, 4 Mo at a mean 2.62 Å and 2 O at a mean 3.66 Å", "Voronoi_volume_A3": 16.7}, "guest_off_that_site_A": 2.07, "guest_to_neighbours_A": {"Si": [2.27], "Mo": [2.67, 2.93], "O": [2.9, 3.04, 3.26, 3.43]}, "guest_Voronoi_volume_A3": 23.2, "largest_move_of_the_host_A": 0.44, "guest_Bader_charge_e": -0.71, "segregation_energy_eV": -4.17}}, {"form": "off its site, 0.5 Å from the plane, towards the SiO2, with one Si site left empty 2.2 Å away", "such_places_per_nm2": 0.63, "r²SCAN": {"site_without_the_guest": {"neighbours": "2 O at a mean 1.65 Å", "Voronoi_volume_A3": 15.4}, "guest_off_that_site_A": 2.17, "guest_to_neighbours_A": {"Mo": [2.57], "Si": [2.61, 2.7, 3.14, 3.21], "O": [2.92, 3.03, 3.1, 3.11, 3.21, 3.29, 3.42, 3.6]}, "guest_Voronoi_volume_A3": 20.8, "largest_move_of_the_host_A": 0.88, "guest_Bader_charge_e": -0.64, "segregation_energy_eV": -4.15}}, {"form": "off its site, 0.2 Å from the plane, with one Si site left empty 2.0 Å away", "such_places_per_nm2": 0.63, "r²SCAN": {"site_without_the_guest": {"neighbours": "5 Si at a mean 2.71 Å, 4 Mo at a mean 2.63 Å and 2 O at a mean 3.64 Å", "Voronoi_volume_A3": 16.7}, "guest_off_that_site_A": 1.97, "guest_to_neighbours_A": {"Si": [2.21], "Mo": [2.76, 2.84], "O": [2.85, 2.97, 3.33, 3.39]}, "guest_Voronoi_volume_A3": 22.2, "largest_move_of_the_host_A": 0.26, "guest_Bader_charge_e": -0.74, "segregation_energy_eV": -4.12}}, {"form": "off its site, on the plane, with one Si site (the roomiest) left empty 1.9 Å away", "such_places_per_nm2": 0.63, "r²SCAN": {"site_without_the_guest": {"neighbours": "5 Mo at a mean 2.63 Å, 5 Si at a mean 2.87 Å and 2 O at a mean 3.62 Å", "Voronoi_volume_A3": 18.1}, "guest_off_that_site_A": 1.89, "guest_to_neighbours_A": {"Mo": [2.41, 2.5], "O": [2.92, 3.11, 3.5, 3.51, 3.59], "Si": [3.02, 3.64]}, "guest_Voronoi_volume_A3": 25.1, "largest_move_of_the_host_A": 0.52, "guest_Bader_charge_e": -0.6, "segregation_energy_eV": -4.11}}], "lowest_form": {"segregation_energy_eV": {"r²SCAN": -4.51, "PBEsol": -3.77, "RPBE": -4.0}, "agreement": "The methods agree on the sign. In r²SCAN, PBEsol and RPBE the interface binds the guest. They span 0.74 eV, or 16% of the largest."}, "cohesion": {"method": "The cell is parted between its two materials by 13 Å of vacuum, with a dipole correction, and relaxed. The change in the work of separation is the guest's energy on the faces less that in its lowest form at the interface (Rice and Wang's measure), so a positive one strengthens it and a negative one embrittles it. This is ideal brittle parting, with no plasticity, and it matters only as far as the guest gathers there. r²SCAN relaxed 4 of the potential's forms on the faces. The two materials stay joined at the cell's second interface.", "lab_check": "This sort missed its lab check, of the sign of a guest's effect on adhesion. With the guest in the lowest form that counted on either face, r²SCAN (in some cases r²SCAN+rVV10) had the right sign in 12 of 13 cases where it lowers a measured adhesion, and in 6 of 11 where it raises one (3 of 11 before we found values on oxides' faces unsound, and stopped counting them). With the guest kept on the wire's face those were 9 of 13 and 9 of 11. Most of the measurements are loose, and a bare face can be far more reactive than a real one.", "doubts": ["The bare oxygen-rich face is far more reactive than a real one, and the lowest way of pairing its oxygens wasn't searched for.", "Some of these results are doubtful; see the notes after them."], "with_the_guest_on_the_face_of_the_wire": {"form": "0.2 Å beyond the outermost plane of the face of MoSi2, with one Si site left empty 3.1 Å away", "r²SCAN": {"site_without_the_guest": {"neighbours": "2 Si at a mean 2.33 Å and 2 Mo at a mean 2.87 Å"}, "guest_off_that_site_A": 3.12, "guest_to_neighbours_A": {"Mo": [2.46, 2.54], "Si": [3.3, 3.42, 3.68, 3.82, 3.89, 4.01]}, "largest_move_of_the_host_A": 0.4, "guest_Bader_charge_e": -0.58, "change_in_work_function_eV": 0.0, "segregation_energy_eV": -6.82}, "change_in_work_of_separation_eV_per_guest": {"r²SCAN": -2.3, "PBEsol": -2.47, "RPBE": -2.31}, "at_this_coverage": {"r²SCAN": {"J_m2": -0.23, "percent_of_the_clean_work": -4.4}}, "agreement": "The methods agree on the sign. In r²SCAN, PBEsol and RPBE it lowers the work of this parting, which may not be the easiest. They span 0.17 eV, or 7% of the largest."}, "with_the_guest_on_the_face_of_the_other_material": "No value is given. That parting may be the easier one.", "notes_on_the_results": {"doubts": ["In r²SCAN, PBEsol and RPBE, on the faces, the cell without the guest is magnetic, and the guest can change its moments.", "The clean MoSi2 parts more easily within itself, so this isn't where the joint would break, and its own atoms may also gain by staying on the other face.", "So its faces are metastable, and the value of a guest that disturbs them is unsure by up to about 1.0 eV."]}}, "structure": {"about": "The lowest form at the interface, relaxed in r²SCAN, in Å, from the guest outwards. The interface is normal to z.", "cell": [[13.552, 0.0, 0.0], [6.744, 11.755, 0.0], [-0.349, -0.021, 22.942]], "atoms": "Cl 0.00 0.00 0.00; Si 1.05 2.04 0.05; Mo -0.91 -0.49 -2.26; O -0.16 2.62 0.98; O -0.88 -1.28 2.43; O 2.21 1.54 1.11; O 1.85 -0.84 2.29; Si 1.28 -1.87 -2.23; O -2.88 -1.26 0.59; Si -1.87 -2.15 1.51; Si -1.07 2.14 -2.20; Si 2.92 0.09 1.43; O -0.92 -3.13 0.60; O 3.35 -0.57 0.04; Si 0.53 -1.06 3.21; Si 0.44 -3.84 0.02; Si -3.16 0.84 -2.13; Si -1.04 -3.11 -2.25; Mo 3.56 -0.59 -2.00; Mo 1.22 3.30 -2.18; O 0.30 0.23 4.15; Si -0.88 3.66 1.95; Si -4.27 -0.52 0.07; Si -3.17 -1.87 -2.23; Si 0.16 0.11 -4.39; O -1.83 2.84 2.96; O 1.28 -4.18 1.37; Si 3.48 2.04 -2.20; O -4.61 0.48 1.30; O 0.72 -2.38 4.13; O -2.87 -3.05 2.42; O 4.23 0.38 2.37; Si -2.10 -1.18 -4.44; O 1.35 2.64 4.11; Mo 0.15 -2.53 -4.42; Mo 1.18 -4.46 -2.18; O -1.90 4.63 1.10; Si 2.43 -1.17 -4.35; Mo -2.15 1.42 -4.43; Si 0.15 2.69 -4.37; Mo -3.30 3.45 -2.16; O 0.29 4.52 2.65; Si 3.63 -3.14 -2.14; Mo 2.42 1.40 -4.45; Si -0.98 4.72 -2.15; Si 0.95 1.40 5.04; Si -3.13 4.35 0.06; O -2.97 1.08 4.48; Si -3.17 2.53 3.81; Si 1.55 4.15 3.61; Mo -5.39 -0.57 -2.09; O -3.88 -1.43 4.25; O -4.53 2.49 2.92; O 3.02 4.21 2.94; Mo -3.32 -4.48 -2.23; Si -4.11 -2.81 3.45; Si -5.54 1.57 2.04; Si 2.10 -5.45 1.96; Si -4.38 0.09 -4.37; Si 3.52 4.63 -2.15; O 2.32 0.85 5.70; Si -1.08 -5.76 -2.14; Si -2.13 -3.82 -4.45; Si 5.87 0.67 -2.10; Si -5.50 2.08 -2.19; Si 0.27 -3.41 5.29; O 4.96 3.67 1.29; Si 2.41 -3.79 -4.42; Si -4.09 -4.81 0.01; Si -2.13 4.02 -4.40; Si 4.65 0.08 -4.31; Si -3.60 -0.19 5.25; O -0.17 1.87 6.09; Si 1.20 5.87 -2.18; Si 2.36 4.00 -4.39; Si 5.38 0.56 3.48; O 3.44 -4.91 2.64; O -5.51 -2.64 2.64; Si 4.11 4.87 1.97; Mo -4.38 -2.50 -4.42; O -0.33 -4.79 4.68; O 3.29 5.77 0.93; Si -5.54 -3.14 -2.22; Si 0.13 -5.12 -4.39; Mo -0.99 -0.55 -6.66; Si -4.40 2.73 -4.41; Si 6.03 3.21 0.17; Si 1.28 0.76 -6.69; O -2.53 -0.67 6.34; Mo 4.66 -2.50 -4.40; O -0.90 -2.79 6.22; Mo 0.11 5.32 -4.44; O 5.05 1.87 4.39; Si 4.65 2.70 -4.43; O -3.34 3.75 4.87; Si 3.49 -5.68 -2.20; Si 1.27 -1.85 -6.65; Si -1.01 2.05 -6.67; O 4.51 -3.24 4.39; Mo 5.82 3.38 -2.18; O -5.48 -4.43 0.79; O 5.52 -0.78 4.38; O 1.55 5.21 4.81; O 3.70 -1.41 6.12; O -4.12 -4.11 4.40; O 1.63 -3.77 6.08; Si 3.08 -0.07 6.79; Si -3.26 0.76 -6.66; Si -0.97 -3.16 -6.70; O 6.86 0.80 2.86; Si 4.97 -1.98 5.30; Si -6.49 -3.46 1.63; Mo 1.25 3.36 -6.65; Mo 3.53 -0.56 -6.67; Si -1.73 -1.78 7.19; Si -3.27 -1.86 -6.69; O -5.01 0.29 5.88; O -7.32 -2.47 0.64; O 7.26 2.56 1.00; Si -0.72 2.93 7.18; Si 3.50 2.04 -6.67; Si -2.51 4.94 5.59; O -1.35 4.27 6.50; Si -6.65 -1.21 -4.34; Mo -7.71 -1.97 -1.19; Si -4.38 -5.13 -4.40; Mo 1.28 -4.48 -6.64; Mo -3.28 3.37 -6.63; O 1.97 -0.45 7.88; O -0.64 -1.01 8.10; Si 3.55 -3.15 -6.68; Si -1.00 4.67 -6.66; O 5.19 5.84 2.69; Mo 6.91 1.39 -4.38; Mo 4.62 5.32 -4.41; Si 5.66 3.02 5.34; O 4.45 3.57 6.28; O -1.84 2.19 8.06; O 4.30 0.79 7.42; Mo -3.26 -4.46 -6.67; Mo -5.51 -0.56 -6.68; O 0.59 3.32 8.06; O 6.21 4.29 4.51; Si -4.57 -5.23 5.48; Si -6.65 -3.82 -4.41; Si 5.78 0.76 -6.66; Si -0.98 -5.79 -6.65; Si 3.52 4.67 -6.68; Si 2.33 -4.77 7.13; O -2.82 -2.57 8.09; Si 0.73 -0.71 8.88; Si 0.14 0.07 -8.95; Si 5.78 -1.85 -6.66; Si -5.65 1.40 6.88; O -7.54 -4.33 2.52; O -4.44 2.18 7.60; Si 6.92 4.03 -4.38; O -3.28 -5.68 6.37; Si -5.49 -3.15 -6.66; Mo -7.74 -4.44 -2.25; Mo 0.13 -2.52 -8.87; Mo -2.13 1.42 -8.87; Si -2.12 -1.18 -8.91; Si 0.14 2.70 -8.90; Si 6.42 5.67 3.73; Si 2.41 -1.21 -8.96; Mo 2.39 1.42 -8.94; Mo 8.00 4.75 -1.49; Mo 5.77 3.36 -6.66; Si 3.52 -5.79 -6.67; O 3.30 -3.88 8.09; O 6.96 2.46 6.12; Si 4.09 4.84 7.22; Si -3.30 2.15 8.77; O 1.14 -5.44 7.96; O -5.76 -4.61 6.35; O 2.98 4.39 8.33; O 0.46 0.55 9.88; Si 2.37 -3.86 -8.87; Si -2.14 -3.85 -8.93; Si -2.19 4.01 -8.86; Si 1.71 3.80 9.09; Si -4.41 0.12 -8.98; O -7.39 -2.48 6.29; Si 2.35 4.00 -8.94; O 7.86 5.56 2.99; O 1.16 -1.96 9.83; Si 5.47 0.51 8.52; Si 4.64 0.09 -9.02; O -5.51 -2.80 8.15; O -3.47 0.78 9.63; Mo -4.37 -2.53 -8.99; Si -4.13 -2.88 9.01; Si -4.37 2.73 -8.96; Mo 0.13 5.32 -8.87; Si 0.16 -5.15 -8.97; Mo 4.67 -2.54 -8.89; Si -5.49 -5.80 -6.65; Si -6.59 -3.55 7.21; Si 4.65 2.72 -8.93; Si -8.79 -4.57 3.51; O 5.28 -1.02 9.04; O 6.95 0.62 7.91; O 9.17 5.23 0.75; Si 8.01 2.06 -6.69; O 2.20 2.62 10.15; O -3.45 3.41 9.75; O 5.46 5.30 7.92; Mo -1.00 -0.57 -11.05; Si -8.88 -5.11 -4.40; Mo -7.76 -4.47 -6.64; Si -6.67 -1.10 -8.95; O -4.34 -1.77 10.20; Si -4.36 -5.13 -8.99; Si -0.97 1.97 -11.02; O 5.32 1.49 9.80; O 0.92 4.85 10.11; O -0.55 -5.10 10.02; O -8.54 -5.84 4.49; Mo 4.62 5.33 -8.86; Mo 6.91 1.43 -8.91; O -3.91 -4.28 9.78; Mo 9.12 5.33 -4.34; Si 8.03 4.68 -6.68; Si 1.21 0.65 -11.38; Si -0.96 -3.13 -11.03; Si 1.23 -1.94 -11.43; Mo 3.50 -0.56 -11.13; Mo 1.20 3.39 -11.13; Si -6.64 -3.94 -8.81; Si -3.23 -1.70 -11.21; Si -3.55 0.78 11.32; Si 3.38 -3.15 -10.96; Si -1.04 4.66 -10.91; Si 5.24 -1.50 10.64; O -7.67 -4.44 8.05; Si 6.89 4.04 -8.96; Mo 1.23 -4.50 -11.10; Si 3.52 2.07 -11.35; Mo -3.20 3.41 -11.20; Si 6.73 5.65 8.85; Mo -5.56 -0.49 -11.17; Si 3.61 4.72 -11.01; Mo -3.22 -4.54 -11.24; Si 5.42 0.89 11.44; Si -6.16 -2.80 -10.77; Si -0.99 -5.70 -11.40; O 7.34 4.40 9.67; Mo 5.74 3.43 -11.06; Si 3.09 -5.77 11.40; O 9.99 5.84 6.43; Si -8.97 -4.24 8.98; O -8.50 -3.16 10.14; Si -8.92 -5.13 -8.99; Mo 9.16 5.32 -8.87; Si 8.05 2.06 -11.09; Si -5.56 -5.77 -11.41; Mo -7.78 -4.59 -11.15; Si 7.69 4.54 11.35; O -9.34 -5.47 9.99"}, "notes_on_the_results": {"doubts": ["The clean interface is only metastable. ", "In r²SCAN, at the interface, the cell without the guest is magnetic, which may be an artefact."]}, "run_times": ["relaxations with the learned potential PET-MAD, which propose the guest's sites, 3 runs (81 to 260 atoms): 35 to 2,195 s each on 16 vCPUs (AMD EPYC, Intel Xeon).", "r²SCAN relaxation, 3 runs (81 atoms): 50 to 347 s each on 8 vCPUs (AMD EPYC, Intel Xeon).", "r²SCAN single point, with a search for lower electronic states, in the DFT code, 4 runs (81 atoms): 231 to 308 s each on 8 vCPUs (AMD EPYC).", "PBEsol stresses of the perfect crystal, for its lattice, in the DFT code (3 atoms): 20 s on 16 vCPUs (AMD EPYC).", "PBEsol single point, with a search for lower electronic states, in the DFT code, 4 runs (81 atoms): 127 to 194 s each on 8 vCPUs (AMD EPYC, Intel Xeon).", "RPBE stresses of the perfect crystal, for its lattice, in the DFT code (3 atoms): 19 s on 16 vCPUs (AMD EPYC).", "RPBE single point, with a search for lower electronic states, in the DFT code, 4 runs (81 atoms): 173 to 352 s each on 8 vCPUs (AMD EPYC, Intel Xeon).", "r²SCAN relaxation, 19 runs (260 atoms): 251 to 2,071 s each on 16 vCPUs (AMD EPYC, Intel Xeon, Intel Xeon 6975P-C).", "r²SCAN single point, with a search for lower electronic states, in the DFT code, 2 runs (260 atoms): 102 to 262 s each on one H200.", "r²SCAN single point, with a search for lower electronic states, in the DFT code, 8 runs (260 to 432 atoms): 69 to 337 s each on one H100.", "r²SCAN single point, with a search for lower electronic states, in the DFT code, 3 runs (260 atoms): 921 to 2,287 s each on 32 vCPUs (AMD EPYC, Intel Xeon).", "PBEsol single point, with a search for lower electronic states, in the DFT code (260 atoms): 612 s on 32 vCPUs (AMD EPYC).", "PBEsol single point, with a search for lower electronic states, in the DFT code, 2 runs (260 atoms): 39 to 122 s each on one H200.", "RPBE single point, with a search for lower electronic states, in the DFT code (260 atoms): 750 s on 32 vCPUs (Intel Xeon).", "RPBE single point, with a search for lower electronic states, in the DFT code, 2 runs (260 atoms): 56 to 138 s each on one H200.", "r²SCAN relaxation, 6 runs (260 to 432 atoms): 22 to 70 s each on one H100.", "PBEsol single point, with a search for lower electronic states, in the DFT code, 4 runs (260 to 432 atoms): 21 to 134 s each on one H100.", "RPBE single point, with a search for lower electronic states, in the DFT code, 4 runs (260 to 432 atoms): 23 to 159 s each on one H100.", "rev-vdW-DF2 stresses of the perfect crystal, for its lattice, in the DFT code (3 atoms): 36 s on 16 vCPUs (Intel Xeon).", "rev-vdW-DF2 single point, with a search for lower electronic states, in the DFT code, 2 runs (81 atoms): 102 to 119 s each on 8 vCPUs (AMD EPYC).", "rev-vdW-DF2 single point, with a search for lower electronic states, in the DFT code, 2 runs (432 atoms): 25 to 34 s each on one H100."]}